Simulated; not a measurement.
{"formula": "TlUV2O8", "space_group": "P-3m1", "property": "electric field gradients and quadrupole couplings", "method": {"name": "r²SCAN+U (U = 1 eV on uranium and 1 eV on V)", "program": "dft", "known_error": "In our tests on 74 crystals, none a known magnet or with a U, 83 quadrupole couplings lay typically 10% from the measured ones, but small ones can be far off, and in four salts with nearly degenerate d orbitals Fe's Mössbauer splittings were mostly 1.6 to 3 times too large."}, "notes": ["The gradients are for atoms at rest. Vzz is the tensor's principal value of largest size. A coupling is the size of eQVzz/h, for the isotope's tabulated quadrupole moment Q (Stone, IAEA, INDC(NDS)-0833, 2021). A site's number counts its element's sites in the structure's order.", "Spin–orbit coupling is left out, which can move the gradients at and beside Tl and U. In our tests it moved some heavy elements' by next to nothing, and Bi's in Bi₂Se₃ by over half.", "We haven't compared a gradient at Tl with measurement, so the known error doesn't cover it.", "The gradients are those of the magnetic state, whose order, uneven filling of the orbitals or slight distortion can give a site a gradient or an asymmetry that the structure's symmetry forbids. Where it makes a site's atoms differ, the largest is given. An NQR line leaves out the hyperfine field of that order, which would split it.", "The remaining notes are on the crystal's structure and ground state.", "The ground state's moments on uranium are the spins alone, without the orbital moments that spin–orbit coupling brings. The real moments on uranium, and their order, may be quite different, or they may vanish.", "In our tests on UO₂, CeO₂ and CeF₃, the gap in r²SCAN+U was about 1 to 3 eV too narrow (against the measured gaps in Chen and Kaltsoyannis, J. Phys. Chem. C 126, 11426, 2022; Lukens et al., Chemical Science, 2023; and Itoh et al., Journal of Luminescence, 2009).", "With spin–orbit coupling a gap in r²SCAN+U is usually too narrow, so it needn't be nearer the real one than the gap without.", "r²SCAN+U can choose the wrong magnetic order, or give one to a crystal that really has none."], "caution": "The crystal's structure or ground state is in some doubt; see the notes after the results.", "values": {"sites": {"Tl": {"Vzz_1e21_V_per_m2": -8.06, "asymmetry": 0.0}, "U": {"Vzz_1e21_V_per_m2": null}, "V": {"Vzz_1e21_V_per_m2": -2.93, "asymmetry": 0.0, "Vzz_axis": "along c (towards a neighbouring O)", "isotope": "51V", "quadrupole_coupling_size_MHz": 3.68, "highest_NQR_line_MHz": 0.789}, "O1": {"Vzz_1e21_V_per_m2": -0.29, "asymmetry": 0.0, "isotope": "17O", "quadrupole_coupling_size_MHz": 0.181, "highest_NQR_line_MHz": 0.054}, "O2": {"Vzz_1e21_V_per_m2": 3.35, "asymmetry": 0.45, "isotope": "17O", "quadrupole_coupling_size_MHz": 2.08, "highest_NQR_line_MHz": 0.6}}}, "structure": {"cell": {"a": 5.814, "c": 7.614}, "sites": [["Tl", "1a", 0, 0, 0], ["U", "1b", 0, 0, 0.5], ["V", "2d", "1/3", "2/3", 0.2546], ["O", "2d", "1/3", "2/3", 0.0432], ["O", "6i", 0.1693, 0.8307, 0.3306]], "relaxed_in": "r²SCAN+U (U = 1 eV on uranium and 1 eV on V)", "starting_structure": "a calculated one from the Alexandria database"}, "ground_state": {"method": "r²SCAN+U", "program": "dft", "energy_above_hull_meV_per_atom": 0, "magnetic_order": "ferromagnetic", "kind_of_order_is_decided_in_this_method": false}, "notes_on_the_results": {"notes": ["In 10²¹ V/m², Vzz comes out as −18.9 (asymmetry 0.00) at U. That isn't given as a value, since the f shell may be partly filled, and this calculation can't be relied on for which of its orbitals are filled.", "By Löwdin's projections, V's d orbitals hold 3.23 electrons, and dxy + dx²−y² − (dxz + dyz)/2 − dz² is −0.26, with z along the axis of Vzz. These counts move charge from anions to cations, so they compare only between sites with like neighbours, and to about 0.03 electron. A positive imbalance makes Vzz more positive, but uneven p orbitals, which aren't counted, often outweigh it.", "The remaining notes are on the crystal's structure and ground state.", "The magnetic order is undecided, since the lowest states are too close to rank with confidence.", "The electrons with a U may settle in several states, and this is the lowest that a search found in this cell."]}, "run_times": {"this_property": ["r²SCAN+U single point with electric field gradients (12 atoms, 288 k-points, spin-polarised): 24 s on 16 vCPUs (Intel Xeon).", "r²SCAN+U single point (12 atoms, 288 k-points, spin-polarised): 16 s on 16 vCPUs (Intel Xeon).", "Together these used 11 vCPU-minutes."]}}